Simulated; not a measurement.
{"formula": "Y7Mg", "space_group": "Fm-3m", "property": "optical response and colour of a metal", "method": {"name": "r²SCAN", "program": "dft", "known_error": "In our tests on 21 metals, its reflectance near 633 nm missed the measured one by 4 percentage points in the median, but by 19 to 28 in copper, TiN and AuAl₂, and in an earlier test by 38 in VN."}, "notes": ["The spectrum is that of independent particles, without local fields or spin–orbit coupling. The free electrons' damping isn't calculated, but taken as 0.1 eV. The transitions between bands are smeared by 0.1 eV, and their lifetimes, which would smooth peaks and dips, are left out.", "A reflectance is a flat surface's at normal incidence, and the colour is that of its mirror reflection in daylight. They and ε are means over polarisations. The film is free-standing and has that mean ε, and the sunlight is AM1.5G. The sphere is far smaller than the wavelength, and a value for a range is a mean over photon energy.", "The lowest plasmon is taken as the first energy at which ε₁ rises through zero with an ε₂ under 2, or under 5 if that zero is sharp. The strongest peak of energy loss can lie far higher. Over 8 eV ε₁ often grazes zero, so the plasmon can be many eV wide, and another zero could have counted. Its energy hasn't been tested against measurement."], "structure": {"cell": {"a": 10.085}, "sites": [["Y", "4a", 0, 0, 0], ["Y", "24d", 0, 0.25, 0.25], ["Mg", "4b", 0.5, 0.5, 0.5]], "relaxed_in": "r²SCAN", "starting_structure": "a calculated one from the Alexandria database"}, "values": {"unscreened_plasma_energy_of_free_electrons_eV": 2.37, "lowest_plasmon_eV": 11.31, "interband_onset_eV": null, "reflectance_percent": {"450 nm": 51, "550 nm": 56, "633 nm": 63, "650 nm": 64}, "permittivity_at_633_nm": {"ε1": -8.7, "ε2": 14}, "interband_ε2": {"0.5 eV": 97, "0.75 eV": 46, "1 eV": 31, "1.25 eV": 31, "1.5 eV": 25, "2 eV": 13, "3 eV": 8.6, "5 eV": 2.8}, "plasmonic_quality_−ε1/ε2_at_633_nm": 0.63, "colour_CIELAB": {"L*": 80, "a*": 3, "b*": 6, "C*": 7}, "sunlight_absorbed_by_an_opaque_piece_percent": 39, "daylight_through_a_10_nm_film_percent": 35, "absorption_of_a_small_sphere_in_water_um2_per_um3": {"400 to 700 nm": 25, "700 to 1350 nm": 5.4}, "mean_interband_ε2_from_800_to_2500_nm": 41}, "ground_state": {"method": "r²SCAN", "program": "dft", "energy_above_hull_meV_per_atom": 102, "magnetic_order": "none"}, "notes_on_the_results": {"notes": ["The mean ε₁ first rises through zero at 0.23 eV, but with an ε₂ of 146 that is too damped to count as a plasmon. The lowest zero that is sharp, or has little loss, is the plasmon at 11.31 eV.", "Up to 8 eV, the mean ε₂ of the transitions between bands has a local peak of 4.2 at 5.9 eV. It is already over 1 at 0.3 eV, the lowest energy that is looked at, so no onset is given. A clear window, in which it stays under 1 just above the plasmon, is looked for only where the plasmon lies under 5 eV.", "Between 0.5 and 5 eV, a small sphere of it in water absorbs with its most prominent peak at 4.82 eV, where its cross-section for each volume is 132 μm² per μm³ and ε is −2.0 + 3.2i. The sphere's plasmon needs ε₁ near −3.5 and a small ε₂."]}, "run_times": {"this_property": ["r²SCAN single point with independent-particle optics (8 atoms, 6×6×6 k-mesh, 148 bands, k·p interpolation between the k-points): 38 s on 4 vCPUs (AMD EPYC)."]}}